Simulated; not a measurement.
{"formula": "CuZn2InS4", "space_group": "I-42m", "property": "point defect", "of": {"defect": "Tb on In's site"}, "method": {"name": "r²SCAN supercell at one k-point, searched from several starting structures in PBEsol, corrected for its size, and set against HSE06's band edges, with the 4f electrons of Tb held in the core, as many as Tb³⁺ has", "program": "VASP 6.6.1, with our DFT code for the band edges and the permittivity, and pydefect 0.10.1 for the correction", "known_error": "This sort of defect wasn't checked systematically, but donors' levels deeper than 0.1 eV were 0.4 eV from measured ones on average, and anion vacancies' 0.6 eV; any level at which the 4f shell of Tb gains or loses an electron is missing, and so is any charge that needs one; formation energies were 0.5 eV off for Schottky and Frenkel pairs, nearly all in halides, and a like calculation of neutral oxygen vacancies was 0.8 eV off."}, "notes": ["Charges from +2 to −2 were calculated, in a supercell of 48 atoms whose images lie 10.2 Å apart. There, at one mean-value k-point, away from Γ, VASP relaxed twelve defect structures with PBEsol, and then, with r²SCAN, the best at each charge that the defect held. A relaxation stops, often at its first step in the second functional, once it is predicted to gain under 4 meV more in the first or 8 meV in the second, and that gain is counted. One that runs out of steps may have up to 50 meV left. The size correction (after Kumagai and Oba) uses a static permittivity of 9.5 to 9.8 by axis.", "The 4f electrons of Tb are held in the core, so any band edge, level or trapping that they would bring is left out.", "An electron that might trap itself beside it wasn't sought. Only the nearest neighbours are listed, so longer bonds may be left out.", "The remaining notes are on the crystal's structure and ground state.", "r²SCAN puts Cu's and Ag's filled d levels too high, so such a compound's gap is typically 0.6 to 1.1 eV too narrow, and can close."], "structure": {"cell": {"a": 5.454, "c": 10.958}, "sites": [["Cu", "2a", 0, 0, 0], ["Zn", "4d", 0, 0.5, 0.25], ["In", "2b", 0, 0, 0.5], ["S", "8i", 0.2362, 0.2362, 0.1286]], "relaxed_in": "r²SCAN", "starting_structure": "a calculated one from the Materials Project"}, "values": {"host_band_gap_eV": 2.04, "stable_charges": [0], "transition_levels": [], "formation_energy_with_fermi_level_at_valence_band_top_eV": {"0": 1.06}, "formation_energy_with_fermi_level_in_mid_gap_eV": 1.06, "growth_for_these_energies": {"favours_the_defect": "most", "chemical_potentials_from_elements_at_0_K_eV": {"Tb": -4.67, "In": -0.75}, "in_equilibrium_with": ["solid CuInS₂ from the Materials Project", "solid TbCuS₂ from the Materials Project"]}}, "ground_state": {"method": "r²SCAN", "program": "our DFT code", "energy_above_hull_meV_per_atom": 5, "magnetic_order": "none"}, "notes_on_the_results": {"notes": ["Aligned by the mean electrostatic potential, HSE06's valence-band top lies 0.67 eV below r²SCAN's, and its conduction-band bottom 0.16 eV above r²SCAN's, whose gap is 1.21 eV with the supercell's settings. Unless it is said below, a deep level stays put while those edges move, so its depth changes by that edge's shift.", "The defect is neutral at every Fermi level, with no level in the gap.", "At a charge of 0, it has 4 S at 2.59 Å, where In had 4 S at 2.48 Å.", "These energies put the crystal 5 meV per atom above its competing phases of other formulas, which is within the functional's error, so it is taken as level with them, which narrows the chemical potentials' range or fixes them."]}, "run_times": {"this_property": ["Our DFT code, r²SCAN single point (8 atoms, 75 k-points): 5 s on 4 vCPUs (Intel Xeon 6975P-C).", "Our DFT code, HSE06 single point (8 atoms, 5×5×5 k-mesh): 33 s on 16 vCPUs (AMD EPYC).", "Our DFT code, r²SCAN single point with band energies (8 atoms, 147 k-points, bands at 4 k-points): 5 s on 4 vCPUs (Intel Xeon 6975P-C).", "Our DFT code, r²SCAN DFPT Γ-point phonons, permittivity and Born charges with their ground state (8 atoms, 147 k-points, further k-points of its own for the field's response): 79 s on 4 vCPUs (Intel Xeon 6975P-C).", "pydefect, finite-size charge corrections, 10 runs: 2 s each on 4 vCPUs (Intel Xeon), summing to 20 s.", "Its runs, timed or not, include those on the perfect crystal, and any on an element, but not those behind its hull of competing phases."]}}